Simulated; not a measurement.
{"material": "amorphous Ge₃₅Sb₂₁S₃₁Te₁₃", "nominal_atomic_percent": {"Ge": 35.0, "S": 31.0, "Sb": 21.0, "Te": 13.0}, "how_its_cells_were_made": "A learned potential (a NEP) cooled 6 melts of about 100 atoms (starting temperature 1200 K) at 0.7 K/ps, under 0.3 GPa, and another, PET-MAD, annealed them. VASP, in r²SCAN+rVV10 without spin, then relaxed each glass's atoms and volume at 0 K. The melts were cooled under a load, which was chosen to bring six trial glasses near their measured densities. So fast a quench leaves more disorder than a real glass has, and the composition may really crystallise or unmix.", "cell": "Number 1 of 6. One cell's values scatter about the glass's.", "atoms_in_the_cell": {"Ge": 34, "S": 30, "Sb": 20, "Te": 13}, "structure": {"method": "A learned potential's quench, last relaxed in r²SCAN+rVV10 by our DFT code.", "cubic_cell_side_angstrom": 13.834, "positions_angstrom": {"Ge": [[11.83, 7.86, 3.35], [0.87, 11.48, 10.6], [8.74, 6.61, 0.46], [6.99, 4.31, 12.1], [1.33, 2.38, 6.45], [5.88, 0.58, 3.38], [11.46, 3.67, 13.21], [11.37, 12.85, 10.83], [3.84, 11.74, 2.26], [0.92, 0.27, 13.34], [13.16, 9.63, 9.85], [12.03, 0.48, 8.8], [2.68, 4.13, 5.27], [9.78, 13.52, 7.95], [7.04, 9.69, 1.2], [1.37, 7.52, 5.4], [0.26, 9.84, 0.18], [1.95, 10.07, 12.29], [10.5, 10.06, 6.92], [5.08, 3.4, 5.43], [4.72, 11.53, 8.46], [11.25, 6.93, 0.92], [8.82, 4.92, 10.43], [6.53, 4.13, 3.55], [5.98, 7.92, 11.77], [8.73, 10.7, 13.38], [1.53, 12.93, 8.57], [8.74, 6.94, 5.62], [5.98, 10.87, 3.14], [3.82, 10.78, 13.76], [13.77, 3.86, 10.73], [11.02, 0.19, 1.03], [11.78, 9.05, 13.41], [13.53, 13.45, 5.4]], "S": [[1.8, 3.72, 12.16], [6.42, 10.9, 7.11], [2.53, 5.88, 6.65], [4.96, 10.71, 10.53], [10.26, 2.53, 0.85], [10.83, 0.44, 3.33], [8.24, 7.69, 12.39], [7.15, 2.18, 2.53], [12.66, 2.22, 12.07], [4.45, 13.75, 8.6], [5.2, 5.71, 12.28], [10.52, 5.25, 11.95], [7.63, 7.7, 2.15], [7.21, 12.64, 3.76], [10.49, 10.3, 0.97], [12.64, 5.14, 0.65], [8.29, 0.97, 6.74], [7.59, 4.58, 0.51], [9.39, 2.8, 9.63], [13.15, 12.55, 7.69], [5.1, 1.15, 5.39], [2.47, 6.67, 13.65], [5.12, 8.87, 0.16], [13.19, 12.44, 12.15], [13.46, 9.34, 3.5], [2.83, 13.7, 12.03], [1.89, 0.3, 5.89], [4.32, 0.08, 1.83], [3.88, 3.54, 1.62], [10.09, 12.12, 6.18]], "Sb": [[2.37, 7.6, 11.43], [12.74, 6.53, 7.65], [8.96, 3.34, 7.24], [0.91, 7.66, 1.55], [5.28, 5.6, 1.6], [1.82, 4.38, 2.67], [3.51, 4.07, 10.5], [5.03, 9.73, 5.4], [13.09, 9.37, 7.19], [11.88, 2.62, 3.24], [8.1, 12.57, 9.93], [5.03, 12.56, 12.19], [6.1, 3.94, 7.89], [9.85, 6.5, 8.06], [6.58, 1.05, 9.17], [9.38, 0.52, 11.82], [1.65, 11.41, 3.77], [6.08, 7.05, 5.54], [10.78, 10.12, 10.93], [8.89, 9.15, 8.93]], "Te": [[8.36, 13.25, 0.4], [13.42, 7.24, 10.95], [12.52, 2.27, 6.2], [9.08, 4.84, 4.08], [9.7, 9.16, 4.51], [0.19, 12.13, 1.52], [12.89, 5.83, 4.82], [2.49, 10.53, 7.61], [6.01, 6.77, 8.3], [5.41, 2.16, 11.82], [1.61, 2.33, 9.09], [0.67, 1.75, 2.52], [3.17, 7.58, 3.27]]}}, "density": {"method": "The volume that VASP's r²SCAN+rVV10 gave after the learned potential's quench.", "known_error": "It was about 4% under the measured density in 32 chalcogenide glasses and films.", "g_per_cm3": 4.72}, "thermal_conductivity": {"method": "Calculated by the harmonic theory of Allen and Feldman, in r²SCAN+rVV10 without spin, by our plane-wave PAW DFT code. That relaxed the cell's atoms again at its volume, to 0.003 eV/Å, and found its force constants by perturbation theory, at 300 eV and Γ. They were interpolated to 4×4×4 wavevectors. The long-ranged forces of the Born charges are left out in this cell, where the filled and empty levels at that k-point, which may be a defect's, lie within 0.5 eV, and the levels there are smeared by 0.05 eV. A mode's diffusivity sums its couplings to the others by the heat flux, and we gave that sum's delta function a Gaussian's standard deviation of 0.45 meV, which is four spacings of the lower half of the modes. The modes have Bose–Einstein statistics, and the structure is frozen at every temperature. Anharmonicity, the long free paths of sound waves, any electrons' heat and a film's interfaces are left out.", "known_error": "It usually reads low, and it failed its check on changes. For about 35 chalcogenide glasses and films at room temperature, it gave a median of about 0.75 of the measured value, and 0.6 to 1.15 for eight in ten. Most bulk selenides read about 0.7, as did Ge₂Sb₂Te₅, the best-measured film, while one laboratory's films and two Te-rich glasses mostly read high. It followed the changes among bulk Ge–Ga–Se glasses, but among like tellurides it did worse than assuming none. Other temperatures are unchecked, and many such glasses soften or crystallise below 600 K.", "at_300_k_w_per_m_k": 0.188, "along_x_y_and_z_at_300_k_w_per_m_k": [0.198, 0.191, 0.175], "by_temperature_w_per_m_k": {"100 K": 0.168, "150 K": 0.179, "200 K": 0.184, "250 K": 0.186, "300 K": 0.188, "400 K": 0.189, "500 K": 0.19, "600 K": 0.19}}, "run_times": ["r²SCAN+rVV10 relaxation, perturbation theory and Allen–Feldman sums in our DFT code (97 atoms): 726 s on 16 vCPUs (AMD EPYC)."]}